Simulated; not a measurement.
{"formula": "Co3Mn3V2O16", "space_group": "P1", "property": "effective masses", "method": {"name": "r²SCAN+U without spin–orbit coupling or phonons, as the bare bands' conductivity masses, averaged over each edge's carriers at 300 K", "program": "The DFT code and BoltzTraP2 26.3.1"}, "notes": ["A carrier's mass is the harmonic mean over directions.", "The distance to the next band is the least at one k-point, among the states within 0.1 eV of the edge.", "A density-of-states mass is that of one band with both spins which would hold as many carriers.", "The moments are held in their order, which a real crystal may have lost at 300 K. Another order, even of nearly the same energy, can halve or double a heavy mass.", "These masses can depend strongly on the U, and with the same U two codes differed by a quarter in one of our tests. Real carriers in such a crystal may hop as small polarons, which are left out.", "Coordinates of k are in the reciprocal axes of the conventional cell.", "The remaining notes are on the crystal's structure and ground state.", "In our tests on oxides, the gap in r²SCAN with a U missed measured ones by 0.5 eV on average, and was about as often too wide as too narrow.", "r²SCAN+U can choose the wrong magnetic order, or give one to a crystal that really has none.", "With a U, an order of the d orbitals can distort a crystal far more than it really does."], "caution": "Some of these results are doubtful; see the notes after them.", "values": {"electron_mass_mₑ": 25, "electron_masses_by_direction_mₑ": {"at 20° from c": 16, "at 8° from a": 28, "at 21° from the normal to the ac plane": 48}, "electron_density_of_states_mass_mₑ": 13, "effective_density_of_conduction_states_at_300_K_per_cm3": 1.1e+21, "conduction_bottom_at": "near k = (−0.03, 0.29, 0.18)", "distance_to_the_next_conduction_band_of_its_spin_eV": 0.05, "distance_to_the_conduction_bottom_of_the_other_spin_eV": 0.05, "hole_mass_mₑ": 8.7, "hole_masses_by_direction_mₑ": {"at 2° from [1−10]": 5.4, "at 20° from [111]": 8.3, "at 17° from [10−1]": 24}, "hole_density_of_states_mass_mₑ": 7.6, "effective_density_of_valence_states_at_300_K_per_cm3": 5.3e+20, "valence_top_at": "near k = (0.32, 0.64, 0.1)", "distance_to_the_next_valence_band_of_its_spin_eV": 0.03, "distance_to_the_valence_top_of_the_other_spin_eV": 0.13}, "structure": {"cell": {"a": 5.62, "b": 5.638, "c": 8.711, "alpha": 88.95, "beta": 89.3, "gamma": 60.13}, "sites": [["Co", "1a", 0, 0, 0], ["Co", "1a", 0.1654, 0.6639, 0.4965], ["Co", "1a", 0.656, 0.1727, 0.4995], ["Mn", "1a", 0.4903, 0.9993, 0.9946], ["Mn", "1a", 0.6578, 0.6615, 0.4949], ["Mn", "1a", 0.9996, 0.4906, 0.9946], ["V", "1a", 0.1577, 0.1563, 0.7078], ["V", "1a", 0.4952, 0.4867, 0.2095], ["O", "1a", 0.1649, 0.1638, 0.109], ["O", "1a", 0.1757, 0.6567, 0.1155], ["O", "1a", 0.3085, 0.875, 0.8729], ["O", "1a", 0.3123, 0.3135, 0.8727], ["O", "1a", 0.343, 0.7964, 0.3737], ["O", "1a", 0.3474, 0.3568, 0.3747], ["O", "1a", 0.4803, 0.0037, 0.6149], ["O", "1a", 0.485, 0.5011, 0.6066], ["O", "1a", 0.6571, 0.6585, 0.1162], ["O", "1a", 0.658, 0.1718, 0.1172], ["O", "1a", 0.7854, 0.357, 0.3731], ["O", "1a", 0.8304, 0.8325, 0.8941], ["O", "1a", 0.832, 0.8343, 0.3967], ["O", "1a", 0.8715, 0.3119, 0.8733], ["O", "1a", 0.9961, 0.0053, 0.6156], ["O", "1a", 0.997, 0.4888, 0.6148]], "relaxed_in": "r²SCAN+U (U = 2.3 eV on Co, 1.7 eV on Mn and 1 eV on V)", "starting_structure": "a calculated one from the Alexandria database"}, "ground_state": {"method": "r²SCAN+U", "program": "dft", "energy_above_hull_meV_per_atom": 97, "magnetic_order": "ferromagnetic", "kind_of_order_is_decided_in_this_method": false}, "notes_on_the_results": {"notes": ["The gap of these bands, 1.38 eV, is well under HSE06's, 2.46, but HSE06 can overstate the gaps of such compounds, so either may be the nearer.", "The remaining notes are on the crystal's structure and ground state.", "The crystal's relaxation began in space group Cm with 24 atoms in the primitive cell, and didn't keep that symmetry.", "The magnetic order is undecided, since the lowest states are too close to rank with confidence."], "on_the_method": {"known_error": "We have no test on magnets or on bands as narrow as its electrons' and holes', whose masses depend strongly on the functional and the U, and whose real carriers often hop as small polarons."}}, "run_times": {"this_property": ["r²SCAN+U single point with band energies, 5 runs (24 atoms, 224 k-points, spin-polarised): from 83 s (bands at 2 k-points) to 3.2 min (bands at 320 k-points) on 16 vCPUs (AMD EPYC), summing to 12 min.", "BoltzTraP2, band interpolation and Boltzmann transport (24 atoms, 16 bands, 380 irreducible k-points): 8 s on 4 vCPUs (Intel Xeon).", "Together these used 3.1 vCPU-hours."]}}